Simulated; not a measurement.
{"formula": "RbFeOsO6", "space_group": "P312", "property": "altermagnetism and spin splitting", "method": {"name": "r²SCAN+U (U = 2.5 eV on Fe)", "program": "dft", "known_error": "Its classing of a given order agreed with a second analysis for all 137 antiferromagnets in our tests, so it is as sure as the calculated order and structure."}, "notes": ["These values belong to the calculated collinear order, which may well not be the real one, and another order would have others.", "The values leave out spin–orbit coupling.", "The remaining notes are on the crystal's structure and ground state.", "In our tests on oxides, the gap in r²SCAN with a U missed measured ones by 0.5 eV on average, and was about as often too wide as too narrow.", "r²SCAN+U can choose the wrong magnetic order, or give one to a crystal that really has none."], "values": {"is_altermagnet": false, "largest_spin_moment_within_a_sphere_μB": 3.92}, "structure": {"cell": {"a": 5.229, "c": 6.152}, "sites": [["Rb", "1a", 0, 0, 0], ["Fe", "1d", "1/3", "2/3", 0.5], ["Os", "1f", "2/3", "1/3", 0.5], ["O", "6l", 0.412, 0.022, 0.6752]], "relaxed_in": "r²SCAN+U (U = 2.5 eV on Fe)", "starting_structure": "a calculated one from the Alexandria database"}, "ground_state": {"method": "r²SCAN+U", "program": "dft", "energy_above_hull_meV_per_atom": 115, "magnetic_order": "antiferromagnetic"}, "notes_on_the_results": {"notes": ["In the calculated order, spins are opposed in 2/3 of the Fe–Fe pairs at 5.23 Å and in none at 6.15 Å. The real crystal's pattern can be another.", "It isn't an altermagnet, since a translation takes one spin's atoms to the other's, which makes the two spins' bands the same at every k-point. None of the orders that were searched is one."]}}